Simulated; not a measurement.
{"formula": "Ag3F4", "space_group": "I4/mmm", "property": "Bader charges", "method": {"name": "r²SCAN, with Bader's analysis of the density", "program": "our DFT code", "known_error": "In our tests on over 100 crystals, our DFT code's and VASP's mean charges of an element differed by 0.01 e in the median, and by about 0.3 e at most, in perchlorates, where our DFT code's match a calculation with all the electrons."}, "notes": ["Sites are numbered by element in the order of the structure's list, and are given only where an element's atoms differ by 0.05 e or more.", "A Bader charge is not an oxidation state: in a salt it's usually smaller, and in an alloy it also counts how the atoms share the space.", "Our own script averages the atoms' charges, and gives any maximum of the density on a bond between two like atoms of a non-metal or metalloid to those atoms.", "Electrons between the atoms, as in an electride, count as an atom's unless the density has a maximum there.", "The remaining notes are on the crystal's structure and ground state.", "Without a U, r²SCAN can turn an insulating oxide or halide with moments into a metal.", "r²SCAN can give a metal moments that are too large, or that the real one lacks, and can choose the wrong order."], "caution": "The crystal's structure or ground state is in some doubt; see the notes after the results.", "values": {"mean_charges_e": {"Ag": 0.93, "F": -0.7}, "charges_of_unlike_sites_e": {"Ag1": 0.89, "Ag2": 0.95}, "mean_basin_volumes_Å3": {"Ag": 16.5, "F": 13.4}}, "structure": {"cell": {"a": 4.75, "c": 9.204}, "sites": [["Ag", "2a", 0, 0, 0], ["Ag", "4d", 0, 0.5, 0.25], ["F", "4c", 0, 0.5, 0], ["F", "4e", 0, 0, 0.2601]], "relaxed_in": "r²SCAN", "starting_structure": "a calculated one from the Alexandria database"}, "ground_state": {"method": "r²SCAN", "program": "our DFT code", "energy_above_hull_meV_per_atom": 61, "magnetic_order": "ferromagnetic", "kind_of_order_is_decided_in_this_method": false}, "notes_on_the_results": {"notes": ["The remaining notes are on the crystal's structure and ground state.", "The crystal lies 61 meV per atom above another structure of this formula, one built by analogy with a form of ErAg₅F₈, in space group I-42d.", "The magnetic order is undecided, since the lowest states are too close to rank with confidence.", "The Ag ions lie on a symmetry axis and, by a rough count from the net moment, may have their d level partly filled, and no run started from a Jahn–Teller distortion that alternates from ion to ion. So r²SCAN could have missed a gap that needs such a distortion, or an order of the orbitals or charges."]}, "run_times": {"this_property": ["Our DFT code, r²SCAN single point with Bader charges (7 atoms, 864 k-points, spin-polarised): 58 s on 4 vCPUs (Intel Xeon)."]}}